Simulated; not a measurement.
{"formula": "KTl2VSe4", "space_group": "I-42m", "property": "Bader charges", "method": {"name": "r²SCAN+rVV10, with Bader's analysis of the density", "program": "our DFT code", "known_error": "In our tests on over 100 crystals, our DFT code's and VASP's mean charges of an element differed by 0.01 e in the median, and by about 0.3 e at most, in perchlorates, where our DFT code's match a calculation with all the electrons."}, "notes": ["A Bader charge is not an oxidation state: in a salt it's usually smaller, and in an alloy it also counts how the atoms share the space.", "Our own script averages the atoms' charges, and gives any maximum of the density on a bond between two like atoms of a non-metal or metalloid to those atoms.", "The values leave out spin–orbit coupling.", "The remaining notes are on the crystal's structure and ground state.", "The gap in r²SCAN+rVV10 is typically 20 to 30% too narrow, by our tests."], "structure": {"cell": {"a": 7.705, "c": 7.847}, "sites": [["K", "2a", 0, 0, 0], ["Tl", "4c", 0, 0.5, 0], ["V", "2b", 0, 0, 0.5], ["Se", "8i", 0.1749, 0.1749, 0.3395]], "relaxed_in": "r²SCAN+rVV10", "starting_structure": "a calculated one from the Open Quantum Materials Database"}, "values": {"mean_charges_e": {"K": 0.82, "Tl": 0.54, "V": 1.43, "Se": -0.83}, "mean_basin_volumes_Å3": {"K": 21.0, "Tl": 30.2, "V": 10.9, "Se": 35.1}}, "ground_state": {"method": "r²SCAN+rVV10", "program": "our DFT code", "energy_above_hull_meV_per_atom": 4, "magnetic_order": "none"}, "run_times": {"this_property": ["Our DFT code, r²SCAN+rVV10 single point with Bader charges (8 atoms, 192 k-points): 33 s on 4 vCPUs (Intel Xeon)."]}}